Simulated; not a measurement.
{"formula": "Zr4Rh3Ir", "space_group": "I4/mmm", "property": "Bader charges", "method": {"name": "r²SCAN, with Bader's analysis of the density", "program": "our DFT code", "known_error": "In our tests on over 100 crystals, our DFT code's and VASP's mean charges of an element differed by 0.01 e in the median, and by about 0.3 e at most, in perchlorates, where our DFT code's match a calculation with all the electrons."}, "notes": ["Sites are numbered by element in the order of the structure's list, and are given only where an element's atoms differ by 0.05 e or more.", "A Bader charge is not an oxidation state: in a salt it's usually smaller, and in an alloy it also counts how the atoms share the space.", "Our own script averages the atoms' charges, and gives any maximum of the density on a bond between two like atoms of a non-metal or metalloid to those atoms.", "Electrons between the atoms, as in an electride, count as an atom's unless the density has a maximum there.", "The values leave out spin–orbit coupling."], "values": {"mean_charges_e": {"Zr": 1.62, "Rh": -1.49, "Ir": -2.03}, "charges_of_unlike_sites_e": {"Rh1": -1.33, "Rh2": -1.57}, "mean_basin_volumes_Å3": {"Zr": 13.3, "Rh": 21.4, "Ir": 24.6}}, "structure": {"cell": {"a": 4.614, "c": 13.333}, "sites": [["Zr", "8g", 0, 0.5, 0.1247], ["Rh", "2a", 0, 0, 0], ["Rh", "4e", 0, 0, 0.2415], ["Ir", "2b", 0, 0, 0.5]], "relaxed_in": "r²SCAN", "starting_structure": "a calculated one from the Alexandria database"}, "ground_state": {"method": "r²SCAN", "program": "our DFT code", "energy_above_hull_meV_per_atom": 84, "magnetic_order": "none"}, "run_times": {"this_property": ["Our DFT code, r²SCAN single point with Bader charges (8 atoms, 800 k-points): 22 s on 4 vCPUs (AMD EPYC)."]}}